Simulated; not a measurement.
{"formula": "Ti2NbN3", "space_group": "Immm", "property": "band gap", "method": {"name": "HSE06, without phonons or spin–orbit coupling", "program": "dft", "known_error": "In our tests HSE06 closed several narrow gaps, of up to 0.3 eV, and an optical one of 0.75 eV. A zero can also be false where the real crystal has a lower symmetry."}, "notes": ["The calculation keeps the crystal's symmetry, so it could miss a gap that needs orbitals or charges to order, or atoms to pair."], "structure": {"cell": {"a": 3.028, "b": 4.295, "c": 9.146}, "sites": [["Ti", "4i", 0, 0, 0.3352], ["Nb", "2a", 0, 0, 0], ["N", "2d", 0.5, 0, 0.5], ["N", "4j", 0.5, 0, 0.1752]], "relaxed_in": "r²SCAN", "starting_structure": "a calculated one from the Alexandria database"}, "values": {"band_gap_eV": 0.0}, "ground_state": {"method": "r²SCAN", "program": "dft", "energy_above_hull_meV_per_atom": 67, "band_gap_eV": 0.0, "magnetic_order": "none"}, "run_times": {"this_property": ["HSE06 single point with band energies (6 atoms, 243 k-points, bands at 11 k-points): 13 s on 16 vCPUs (AMD EPYC).", "HSE06 single point (6 atoms, 243 k-points): 8 s on 16 vCPUs (AMD EPYC).", "Together these used 5.6 vCPU-minutes."]}}